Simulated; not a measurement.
{"material": "amorphous Ge₂₃In₁₅Te₆₂", "nominal_atomic_percent": {"Ge": 23.0, "In": 15.0, "Te": 62.0}, "how_its_cells_were_made": "A learned potential (a NEP) cooled 6 melts of about 101 atoms (starting temperature 1200 K) at 0.7 K/ps, under 0.3 GPa, and another, PET-MAD, annealed them. VASP, in r²SCAN+rVV10 without spin, then relaxed each glass's atoms and volume at 0 K. The melts were cooled under a load, which was chosen to bring six trial glasses near their measured densities. So fast a quench leaves more disorder than a real glass has, and the composition may really crystallise or unmix.", "remarks": ["Some of these results are doubtful; see the notes after them."], "cell": "Number 2 of 5. One cell's values scatter about the glass's.", "atoms_in_the_cell": {"Ge": 23, "In": 14, "Te": 61}, "structure": {"method": "A learned potential's quench, last relaxed in r²SCAN+rVV10 by our DFT code.", "cubic_cell_side_angstrom": 14.897, "positions_angstrom": {"Ge": [[10.15, 8.33, 4.39], [8.75, 4.75, 2.51], [5.8, 8.96, 12.55], [12.69, 6.0, 8.29], [10.86, 13.36, 8.48], [8.64, 6.29, 12.98], [10.15, 3.39, 10.78], [12.83, 11.31, 4.94], [2.06, 1.19, 13.0], [0.8, 2.31, 3.64], [12.61, 1.2, 6.55], [8.07, 13.56, 11.29], [13.36, 6.92, 13.78], [8.11, 1.18, 8.07], [14.6, 3.57, 6.82], [2.66, 3.4, 9.71], [4.06, 0.07, 5.38], [3.23, 4.05, 5.92], [11.15, 8.15, 10.3], [9.11, 11.36, 6.12], [9.63, 6.01, 0.56], [6.09, 0.26, 13.69], [2.38, 6.33, 12.41]], "In": [[5.68, 10.39, 4.6], [13.74, 10.49, 12.0], [12.42, 4.86, 3.68], [6.71, 1.15, 2.43], [12.37, 14.24, 13.21], [6.4, 11.64, 0.36], [1.77, 12.04, 3.99], [9.66, 2.14, 14.33], [14.79, 13.75, 1.04], [6.58, 7.47, 1.67], [4.22, 13.28, 11.04], [5.95, 4.61, 8.98], [9.25, 10.03, 10.91], [14.27, 9.51, 1.32]], "Te": [[14.79, 12.27, 8.36], [0.17, 4.99, 12.22], [3.96, 13.62, 3.18], [0.88, 1.72, 10.61], [12.69, 10.66, 7.48], [14.29, 13.43, 4.54], [1.94, 4.62, 3.59], [1.71, 10.64, 12.22], [11.16, 5.91, 11.72], [7.1, 12.82, 4.93], [9.45, 2.21, 2.27], [2.99, 6.98, 14.87], [13.78, 8.32, 10.26], [12.07, 2.13, 12.95], [13.12, 2.14, 3.36], [0.8, 3.07, 14.45], [2.41, 14.38, 9.13], [9.86, 5.36, 4.78], [7.89, 13.39, 2.17], [10.4, 7.34, 7.94], [1.7, 1.0, 1.54], [5.43, 2.28, 0.24], [12.04, 13.58, 1.01], [12.1, 5.23, 0.8], [4.9, 9.74, 1.96], [4.18, 4.49, 11.56], [0.33, 13.86, 13.04], [4.31, 13.19, 14.03], [9.29, 8.38, 1.78], [12.26, 9.67, 14.33], [5.92, 6.59, 13.99], [10.5, 11.41, 3.82], [13.27, 14.56, 8.91], [1.69, 1.22, 5.93], [6.21, 4.99, 2.92], [7.31, 7.72, 10.64], [5.3, 7.21, 8.2], [4.54, 13.25, 7.34], [0.34, 6.88, 1.01], [6.08, 0.62, 11.06], [7.83, 11.76, 9.01], [7.82, 8.91, 5.78], [4.54, 2.24, 8.36], [10.03, 0.31, 6.27], [1.48, 11.34, 1.25], [8.59, 3.89, 8.37], [5.35, 10.91, 10.02], [4.42, 6.65, 5.51], [2.57, 8.41, 10.77], [9.78, 0.41, 10.15], [8.13, 10.12, 13.61], [2.02, 8.01, 5.03], [3.09, 10.47, 6.01], [1.56, 5.14, 8.08], [8.6, 14.35, 14.14], [12.44, 3.21, 8.51], [13.81, 9.09, 4.04], [11.49, 12.21, 11.33], [8.02, 3.64, 12.59], [5.95, 1.87, 5.02], [13.88, 6.01, 5.82]]}}, "density": {"method": "The volume that VASP's r²SCAN+rVV10 gave after the learned potential's quench.", "known_error": "It was about 4% under the measured density in 32 chalcogenide glasses and films.", "g_per_cm3": 5.56}, "thermal_conductivity": {"method": "Calculated by the harmonic theory of Allen and Feldman, in r²SCAN+rVV10 without spin, by our plane-wave PAW DFT code. That relaxed the cell's atoms again at its volume, to 0.003 eV/Å, and found its force constants by perturbation theory, at 300 eV and Γ. They were interpolated to 4×4×4 wavevectors, with the long-ranged forces of the Born charges. A mode's diffusivity sums its couplings to the others by the heat flux, and we gave that sum's delta function a Gaussian's standard deviation of 0.31 meV, which is four spacings of the lower half of the modes. The modes have Bose–Einstein statistics, and the structure is frozen at every temperature. Anharmonicity, the long free paths of sound waves, any electrons' heat and a film's interfaces are left out.", "known_error": "It usually reads low, and it failed its check on changes. For about 35 chalcogenide glasses and films at room temperature, it gave a median of about 0.75 of the measured value, and 0.6 to 1.15 for eight in ten. Most bulk selenides read about 0.7, as did Ge₂Sb₂Te₅, the best-measured film, while one laboratory's films and two Te-rich glasses mostly read high. It followed the changes among bulk Ge–Ga–Se glasses, but among like tellurides it did worse than assuming none. Other temperatures are unchecked, and many such glasses soften or crystallise below 600 K.", "at_300_k_w_per_m_k": 0.141, "along_x_y_and_z_at_300_k_w_per_m_k": [0.135, 0.149, 0.139], "by_temperature_w_per_m_k": {"100 K": 0.132, "150 K": 0.137, "200 K": 0.139, "250 K": 0.14, "300 K": 0.141, "400 K": 0.141, "500 K": 0.142, "600 K": 0.142}}, "dielectric_response": {"method": "Perturbation theory in r²SCAN+rVV10 by our DFT code, on one shifted k-point, with the ions' part from the harmonic modes at Γ. One soft mode can dominate that part in a cell.", "known_error": "These weren't checked against measurements, and defect levels in a quenched cell's gap can inflate them. In 99 chalcogenide cells the electronic constant was a median 6% above that of a method in VASP, and the static one 9%. In this cell, the program warned that the k-points may be too few for this response.", "electronic_dielectric_constant": 16.7, "static_dielectric_constant": 32.4, "mean_born_charges_e": {"Ge": 2.22, "In": 3.07, "Te": -1.54}}, "notes_on_the_results": {"remarks": ["1 of the 6 melts ended with crystallites or stacked layers, and is left out."]}, "run_times": ["r²SCAN+rVV10 relaxation, perturbation theory with a field and Allen–Feldman sums in our DFT code (98 atoms): 1,168 s on 16 vCPUs (AMD EPYC)."]}